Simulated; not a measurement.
{"formula": "Co2Ni8Zn", "space_group": "C2/m", "property": "relaxed structure and formation energy", "method": {"name": "r²SCAN", "program": "dft", "known_error": "On magnetic metals in our tests, it missed measured formation enthalpies by 0.08 eV per atom and volumes by 2% on average. Its competing phases and elements may have used any of our builds. Put on one zero, their energies agreed within 0.13 meV per atom in nine of ten, but about one magnetic run in fifty ended in another state."}, "notes": ["A learned potential took the relaxation's first steps, and DFT finished it. No distortion of lower symmetry was looked for, except any that an order of spins or orbitals brings, so the crystal may be unstable against one.", "The hull is built from a list of measured and predicted phases of these elements, in the same method. Most of those were relaxed by a learned potential and then loosely by DFT, which in a few left the potential's cell as it was.", "In our tests the cohesive energies of 22 transition metals missed by 0.4 eV per atom on average, and a compound carries its elements' errors in proportion.", "The states at the Fermi level are averaged over about 0.1 eV.", "A label such as Ni1 counts that element's sites, in the structure's order.", "The formation energy is relative to ferromagnetic fcc Co (lower in r²SCAN than its usual form), ferromagnetic fcc Ni and hcp Zn.", "Our list of phases has no other structure of this formula, so none was compared.", "r²SCAN puts the magnetic metals Cr, Fe and Co too low in energy beside many of their compounds, so one that has been made can seem unstable, most of all where that element is among its competing phases. In our tests, the formation energies of CoSb, Co₂P, Zr₂Co, HfCo₂, FeGe, FeSi and Cr₃Si lay about 0.1 to 0.2 eV per atom above measured ones, but those of Pt's alloys with Cr or Fe (CrPt₃, FePt, FePt₃ and Fe₃Pt) lay about as far below.", "r²SCAN can give a metal moments that are too large, or that the real one lacks, and can choose the wrong order."], "values": {"formation_energy_eV_per_atom": -0.036, "energy_above_hull_meV_per_atom": 19, "cohesive_energy_eV_per_atom": 4.41, "band_gap_eV": 0.0, "states_at_fermi_level_per_eV_per_atom": 0.82, "unenhanced_sommerfeld_coefficient_mJ_per_K2_per_mol_of_atoms": 1.94, "density_g_per_cm3": 9.18, "volume_Å3_per_atom": 10.74, "magnetic_order": "ferromagnetic", "kind_of_order_is_decided_in_this_method": true, "net_moment_μB_per_formula_unit": 8.77, "dimensions_of_bonding": 3, "is_polar": false, "nearest_neighbours_Å": {"Ni–Ni": 2.43, "Co–Ni": 2.44, "Ni–Zn": 2.49}, "neighbours": {"Co": "10 Ni at 2.44 to 2.49 Å and 2 Co at 2.44 Å [cuboctahedron]", "Ni1": "8 Ni at 2.43 to 2.51 Å, 3 Co (1 at 2.45 and 2 at 2.49 Å) and 1 Zn at 2.49 Å [cuboctahedron]", "Ni2": "8 Ni (1 at 2.44, 3 at 2.46 and 4 at 2.49 Å), 3 Co at 2.47 Å and 1 Zn at 2.49 Å [cuboctahedron]", "Ni3": "7 Ni at 2.44 to 2.52 Å, 3 Co (1 at 2.44 and 2 at 2.46 Å) and 2 Zn at 2.51 Å [cuboctahedron]", "Ni4": "9 Ni at 2.43 to 2.52 Å, 1 Co at 2.46 Å and 2 Zn at 2.50 Å [cuboctahedron]", "Zn": "12 Ni (4 at 2.49, 4 at 2.50 and 4 at 2.51 Å) [cuboctahedron]"}, "shortest_distances_of_other_pairs_Å": {"Co–Zn": 3.51, "Zn–Zn": 3.52}, "lowest_mixture_of_other_formulas": [{"formula": "CoNi8", "space_group": "I4/mmm", "share_of_atoms": 0.584, "formation_energy_eV_per_atom": -0.007, "structure_is_from": "Alexandria"}, {"formula": "CoNi", "space_group": "Pmma", "share_of_atoms": 0.234, "formation_energy_eV_per_atom": -0.024, "structure_is_from": "our own calculations"}, {"formula": "NiZn", "space_group": "P4/mmm", "share_of_atoms": 0.182, "formation_energy_eV_per_atom": -0.254, "structure_is_from": "the Materials Project"}], "energy_above_that_mixture_meV_per_atom": 19}, "structure": {"cell": {"a": 12.651, "b": 3.516, "c": 5.485, "beta": 104.46}, "sites": [["Co", "4i", 0.2708, 0, 0.3643], ["Ni", "4i", 0.0916, 0, 0.4584], ["Ni", "4i", 0.1836, 0, 0.909], ["Ni", "4i", 0.3619, 0, 0.8131], ["Ni", "4i", 0.452, 0, 0.2776], ["Zn", "2a", 0, 0, 0]], "relaxed_in": "r²SCAN", "before_relaxation": {"source": "a calculated one from the Alexandria database", "space_group": "C2/m", "cell": {"a": 12.786, "b": 3.539, "c": 5.581, "beta": 104.9}, "sites": [["Co", "4i", 0.2715, 0, 0.3645], ["Ni", "4i", 0.0928, 0, 0.4601], ["Ni", "4i", 0.1838, 0, 0.9104], ["Ni", "4i", 0.3608, 0, 0.8117], ["Ni", "4i", 0.4525, 0, 0.2772], ["Zn", "2a", 0, 0, 0]]}}, "notes_on_the_results": {"notes": ["The relaxed crystal is itself among the listed phases, one from Alexandria."]}, "run_times": {"relaxation_and_ground_state": ["The learned potential PET-OMat, first guess at the structure, which DFT may not use (11 atoms): 10 s on 4 vCPUs (AMD EPYC).", "r²SCAN single point, 2 runs (11 atoms): 17 s (392 k-points, light settings) and 24 s (80 k-points, spin-polarised) on 4 vCPUs (AMD EPYC).", "r²SCAN single point, 35 runs (spin-polarised): from 10 s (11 atoms, 432 k-points, light settings) to 3.5 min (44 atoms, 140 k-points, light settings) on 16 vCPUs, summing to 20 min.", "r²SCAN relaxation, 3 runs (spin-polarised): from 25 s (11 atoms, 360 k-points, 5 steps) to 40 s (22 atoms, 168 k-points, 4 steps) on 16 vCPUs (AMD EPYC), summing to 98 s.", "r²SCAN single point, 5 runs (spin-polarised, light settings): from 78 s (11 atoms, 392 k-points) to 5.2 min (22 atoms, 216 k-points) on 16 vCPUs (AMD EPYC), summing to 15 min.", "r²SCAN single point, 2 runs (22 atoms, 216 k-points, spin-polarised, light settings): 14 to 21 min each on 32 vCPUs (Intel Xeon).", "r²SCAN single point, with its SCF unconverged (22 atoms, 216 k-points, spin-polarised, light settings): 6.8 min on 16 vCPUs (AMD EPYC).", "r²SCAN relaxation, with its SCF unconverged (11 atoms, 360 k-points, spin-polarised): 4.0 min on 16 vCPUs (AMD EPYC).", "r²SCAN relaxation (11 atoms, 360 k-points, spin-polarised, 7 steps): 17 min on 16 vCPUs (AMD EPYC).", "r²SCAN single point with band energies, 2 runs (11 atoms, 800 k-points, bands at 241 k-points, spin-polarised): 42 to 43 s each on 16 vCPUs (AMD EPYC).", "Together these used 37 vCPU-hours."]}}